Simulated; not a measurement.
{"formula": "Ba2LaFe2O7", "space_group": "I4/mmm", "property": "band gap", "method": {"name": "HSE06, without phonons or spin–orbit coupling", "program": "dft", "known_error": "In our tests HSE06 and r²SCAN disagreed on which magnets are half-metals, as on Co₂MnSi and Co₂FeSi, and we have no test of one spin's gap against measurement."}, "notes": ["HSE06 exaggerates a metal's splitting of the spins, and can make a half-metal of one that really has no such gap, or no moments.", "The calculation keeps the crystal's symmetry, so it could miss a gap that needs orbitals or charges to order, or atoms to pair.", "The remaining notes are on the crystal's structure and ground state.", "r²SCAN+U can choose the wrong magnetic order, or give one to a crystal that really has none."], "caution": "The crystal's structure or ground state is in some doubt; see the notes after the results.", "values": {"band_gap_eV": 0.0, "gap_of_one_spin_eV": 2.79, "sizes_of_the_largest_moments_within_atomic_spheres_μB": {"Fe": 3.78, "O": 0.14}}, "structure": {"cell": {"a": 3.963, "c": 20.947}, "sites": [["Ba", "4e", 0, 0, 0.1818], ["La", "2a", 0, 0, 0], ["Fe", "4e", 0, 0, 0.4062], ["O", "2b", 0, 0, 0.5], ["O", "4e", 0, 0, 0.3131], ["O", "8g", 0, 0.5, 0.0862]], "relaxed_in": "r²SCAN+U (U = 2.5 eV on Fe)", "starting_structure": "a guess, made by putting other elements into another crystal's structure, and relaxing or resizing it with learned potentials"}, "ground_state": {"method": "r²SCAN+U", "program": "dft", "energy_above_hull_meV_per_atom": 10, "band_gap_eV": 0.0, "magnetic_order": "ferromagnetic", "kind_of_order_is_decided_in_this_method": false}, "notes_on_the_results": {"notes": ["It is a half-metal in HSE06: the minority spin has a gap of 2.79 eV, with the Fermi level about 1.4 eV above the gap's lower edge.", "In r²SCAN+U it is a half-metal too.", "The remaining notes are on the crystal's structure and ground state.", "The magnetic order is undecided, since the lowest states are too close to rank with confidence.", "The crystal comes out as a metal with its U, which suits insulators: a U favours moments, and an order of charges or orbitals that would open a gap can be missed."]}, "run_times": {"this_property": ["HSE06 single point with band energies, 2 runs (12 atoms, 147 k-points, bands at 4 k-points, spin-polarised): 44 to 47 s each on 16 vCPUs (AMD EPYC).", "PBEsol+U single point, 2 runs (12 atoms, 25 k-points, spin-polarised): 6 to 8 s each on 4 vCPUs (AMD EPYC).", "PBEsol+U search for the lowest filling of the orbitals (12 atoms, 25 k-points, spin-polarised, light settings): 5 s on 4 vCPUs (AMD EPYC).", "Together these used 26 vCPU-minutes."]}}